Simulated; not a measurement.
{"formula": "CsInTe2", "space_group": "C2/c", "property": "relaxed structure and ground state", "method": {"name": "PBE", "program": "dft", "in_general": "The crystal is relaxed with density functional theory in a plane-wave PAW code, using PBE, a GGA functional, with spin. DFT starts from a learned potential's guess (PET-MAD or PET-OMat) where that lies near the starting structure, and from the starting structure too where the guess goes far. A few collinear magnetic orders are tried wherever a moment survives, and the relaxation keeps the starting symmetry unless such an order lowers it. All this is at 0 K, for perfectly ordered crystals, without zero-point energy, spin–orbit coupling, a Hubbard U or long-range dispersion forces.", "caveats": ["Spin–orbit coupling, which is left out, may narrow this gap. In our tests on 257 tellurides, pooled over methods from PBE and r²SCAN to hybrids and G₀W₀, it took 0.2 eV off the gap in the median, and up to 0.6."]}, "structure": {"cell": {"a": 12.699, "b": 12.699, "c": 18.455, "beta": 99.85}, "sites": [["Cs", "8f", 0.0351, 0.186, 0.3966], ["Cs", "8f", 0.2168, 0.4363, 0.1138], ["In", "8f", 0.1028, 0.1884, 0.6653], ["In", "8f", 0.1455, 0.437, 0.8333], ["Te", "4e", 0, 0.4228, 0.25], ["Te", "4e", 0, 0.9512, 0.25], ["Te", "8f", 0.0464, 0.3127, 0.9299], ["Te", "8f", 0.205, 0.0614, 0.5706], ["Te", "8f", 0.236, 0.1872, 0.2511]], "relaxed_in": "PBE", "starting_structure": "a measured one from the Crystallography Open Database", "before_relaxation": {"space_group": "C2/c", "cell": {"a": 12.355, "b": 12.362, "c": 18.105, "beta": 99.89}, "sites": [["Cs", "8f", 0.0361, 0.1874, 0.3966], ["Cs", "8f", 0.2154, 0.4372, 0.1108], ["In", "8f", 0.1031, 0.1877, 0.6654], ["In", "8f", 0.1458, 0.4369, 0.8336], ["Te", "4e", 0, 0.4222, 0.25], ["Te", "4e", 0, 0.9527, 0.25], ["Te", "8f", 0.0461, 0.3127, 0.9304], ["Te", "8f", 0.2049, 0.0614, 0.5698], ["Te", "8f", 0.235, 0.1878, 0.2507]]}}, "values": {"volume_Å3_per_atom": 45.82, "density_g_per_cm3": 4.56, "formation_energy_eV_per_atom": -0.753, "band_gap_eV": 1.36, "least_direct_gap_eV": 1.36, "magnetic_order": "none"}, "measured": ["Measured at an unlisted temperature: a = 12.355 Å, b = 12.362 Å, c = 18.105 Å and β = 99.89° (Lin et al., Inorganic Chemistry, 2013; COD 4336326). The relaxed volume is 7.6% larger. In the measured cell, the relaxed fractional coordinates put every atom within 0.06 Å of its measured place."], "notes_on_the_results": {"notes": ["Relaxed CsInTe₂: space group C2/c, 32 atoms in the primitive cell, 45.82 Å³ per atom, 4.56 g/cm³", "Neighbours: Cs1 has 8 Te at 3.88 to 4.57 Å and 2 Cs at 4.49 and 4.50 Å. Cs2 has 8 Te (6 at 4.02 to 4.04 and 2 at 4.53 to 4.59 Å), 2 Cs at 4.49 and 4.50 Å and 2 In at 4.59 and 4.60 Å. In1 and In2 have 4 Te at 2.82 to 2.85 Å [InTe₄ tetrahedron, angles 104 to 114°]. Te1, Te2 and Te5 have 2 In at 2.82 to 2.83 Å (102° apart) and 4 Cs at 4.00 to 4.04 Å. Te3 has 2 In at 2.83 Å (104° apart) and 4 Cs (2 at 3.88 to 4.02 and 2 at 4.53 to 4.59 Å). Te4 has 2 In at 2.85 Å (105° apart) and 4 Cs at 3.89 to 4.57 Å.", "Formation energy: −0.753 eV per atom, from bcc Cs (space group Im-3m), tetragonal In (space group I4/mmm) and trigonal Te (space group P3_121).", "Magnetism: no moments survive from a start with parallel spins.", "Band gap (PBE): 1.36 eV, direct, at Γ. Spin–orbit coupling, which is left out, may narrow this gap. In our tests on 257 tellurides, pooled over methods from PBE and r²SCAN to hybrids and G₀W₀, it took 0.2 eV off the gap in the median, and up to 0.6."]}, "run_times": {"this_calculation": ["The learned potential PET-MAD, first guess at the structure, which DFT may not use (32 atoms): 13 s on 4 vCPUs (AMD EPYC).", "PBE single point (32 atoms, 9 k-points, spin-polarised): 44 s on 16 vCPUs (Intel Xeon).", "PBE relaxation, 2 runs (32 atoms): 30 s (9 k-points, 6 steps) and 31 s (30 k-points, 2 steps) on 16 vCPUs (Intel Xeon).", "PBE single point with band energies, 2 runs (32 atoms, 9 k-points): 39 s (bands at 27 k-points) and 77 s (bands at 46 k-points) on 16 vCPUs (Intel Xeon).", "Together these used 60 vCPU-minutes."]}}